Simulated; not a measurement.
{"material": "amorphous Sr₀.₉Lu₀.₁O₁.₀₅ on 4H-SiC", "family": "amorphous insulators on GaN and silicon carbide", "design": {"channel": "4H-SiC", "host": "Sr", "guest": "Lu", "share": 0.1, "nitrogen": 0}, "what": "one cell of amorphous Sr₀.₉Lu₀.₁O₁.₀₅", "formula": "Lu4Sr40O46", "method": "Quenched from the melt with the learned potential PET-MAD, which also gave the vibrations, and relaxed with its cell in r²SCAN (our DFT code). The gap with vibrations is from one snapshot, so its difference from the gap at rest is noisy. A gap is at Γ. It passes over one filled level for every 20 anions, and up to as many empty ones that are spread over fewer than ten atoms. The optical permittivity is from r²SCAN in VASP.", "check_against_measurements": {"summary": "Barriers for holes were compared with 18 photoemission values from three groups, mostly of simple oxides on GaN. A change of insulator within one group's values was 0.63 eV off, against 1.03 eV for predicting no change, but among the metal oxides alone it was hardly better than predicting no change. Barriers for electrons failed the same check (1.6 eV off, no better than no change), and oxynitrides, the interface's own dipole and the other properties are unchecked.", "properties": {"barrier for holes": {"bar": "missed, with an error in a change of 0.63 eV, where 0.5 was allowed and predicting no change gives 1.03", "least_change_taken_as_resolved": "0.65 eV"}}, "failed": {"barrier for electrons": "an error in a change of 1.63 eV, against a bar of 0.50 and 1.60 for predicting no change"}}, "known_limit": "Against 12 measured cases on GaN and SiC, ten of this method's conduction edges were within about 0.8 eV, as often high as low. MgO's was about 3 eV too low, and that of an oxide of Al and Ti 1.5 eV too high. So a change in the barrier for electrons between insulators was no better than predicting none.", "caveats": ["By our own rule, a cell is partly crystallised if its cations' strongest Bragg peak is over half a perfect crystal's. Glassy ones have 0.15 to 0.4 of it, and some lie between.", "The hybrid's gaps of these glasses can miss those of real films by about 2 eV either way. Silica's is 9.9 eV against a measured 8.9 (Afanas'ev and Stesmans, 2000), and MgO's barriers on GaN are 2.3 eV for holes and 0.1 for electrons, against a measured 1.2 and 2.8 (Supardan and colleagues, 2019)."], "quench_ps": 14.1, "partly_crystallised": false, "gap_ev": {"r2scan": 2.361, "hse06": 3.291, "dielectric_dependent_pbe0": 4.508, "dielectric_dependent_pbe0_with_vibrations": 4.469}, "cations": {"Lu": {"anions_around": 4.75, "median_bond_angstrom": 2.176}, "Sr": {"anions_around": 5.025, "median_bond_angstrom": 2.508}}, "largest_force_left_ev_angstrom": 0.015, "structure_from_learned_potential": {"lattice_angstrom": [[12.305, 0.0, 0.0], [0.0, 12.305, 0.0], [0.0, 0.0, 12.305]], "sites_fractional": [["Sr", 0.1203, 0.552, 0.4568], ["O", 0.9114, 0.0639, 0.7332], ["O", 0.8027, 0.7563, 0.7786], ["Lu", 0.3266, 0.7722, 0.475], ["Sr", 0.317, 0.0444, 0.6597], ["O", 0.6669, 0.9911, 0.5967], ["Sr", 0.522, 0.8769, 0.9698], ["O", 0.8141, 0.3117, 0.7086], ["Sr", 0.3359, 0.6168, 0.2399], ["O", 0.897, 0.6899, 0.0267], ["Sr", 0.2768, 0.8206, 0.844], ["Sr", 0.0431, 0.0568, 0.1116], ["Sr", 0.7099, 0.2396, 0.2742], ["O", 0.2742, 0.9312, 0.4873], ["Sr", 0.7288, 0.5809, 0.0599], ["Sr", 0.7497, 0.0755, 0.0489], ["O", 0.7281, 0.7588, 0.3532], ["Sr", 0.8881, 0.321, 0.0644], ["Lu", 0.7937, 0.8285, 0.9396], ["O", 0.5212, 0.4715, 0.5948], ["O", 0.4958, 0.7136, 0.8476], ["Sr", 0.6128, 0.5944, 0.4545], ["O", 0.2771, 0.7238, 0.6343], ["O", 0.1713, 0.9317, 0.9933], ["Sr", 0.931, 0.6107, 0.8425], ["O", 0.0173, 0.6282, 0.6054], ["O", 0.3007, 0.0696, 0.1996], ["Lu", 0.5465, 0.4225, 0.2043], ["Sr", 0.4138, 0.592, 0.9739], ["Sr", 0.1912, 0.3531, 0.8986], ["Sr", 0.1739, 0.5644, 0.7251], ["Sr", 0.6691, 0.6188, 0.7391], ["O", 0.052, 0.875, 0.2082], ["O", 0.3805, 0.4302, 0.2513], ["Sr", 0.9256, 0.4489, 0.6268], ["O", 0.5004, 0.0343, 0.3759], ["O", 0.7513, 0.5204, 0.8834], ["Sr", 0.2521, 0.086, 0.9101], ["Sr", 0.0936, 0.9184, 0.3907], ["Sr", 0.0846, 0.7537, 0.0364], ["O", 0.4632, 0.8957, 0.1492], ["O", 0.887, 0.1805, 0.1899], ["O", 0.4576, 0.7149, 0.3765], ["Sr", 0.5817, 0.8756, 0.731], ["O", 0.7136, 0.3954, 0.1361], ["O", 0.4131, 0.9668, 0.8201], ["O", 0.0845, 0.2003, 0.9742], ["O", 0.9594, 0.8759, 0.5132], ["Sr", 0.0133, 0.9476, 0.8472], ["Sr", 0.1685, 0.2794, 0.5768], ["Sr", 0.5762, 0.7555, 0.2203], ["O", 0.2797, 0.6978, 0.0653], ["O", 0.8991, 0.9385, 0.0205], ["O", 0.5953, 0.1463, 0.1497], ["O", 0.5815, 0.2402, 0.7007], ["O", 0.0441, 0.4333, 0.802], ["Sr", 0.5986, 0.8725, 0.4523], ["Sr", 0.4039, 0.3968, 0.4451], ["Sr", 0.8643, 0.0397, 0.5519], ["Sr", 0.6888, 0.345, 0.8478], ["Sr", 0.5713, 0.1429, 0.5205], ["O", 0.3638, 0.2199, 0.5289], ["O", 0.5358, 0.5796, 0.1411], ["O", 0.0278, 0.3811, 0.4772], ["O", 0.2488, 0.225, 0.7632], ["Sr", 0.9613, 0.2326, 0.8105], ["O", 0.0957, 0.1209, 0.434], ["O", 0.3338, 0.4859, 0.8311], ["O", 0.8019, 0.2168, 0.9328], ["Sr", 0.4095, 0.3325, 0.7031], ["Sr", 0.0986, 0.8135, 0.6403], ["Lu", 0.4712, 0.0513, 0.2113], ["Sr", 0.6896, 0.3596, 0.563], ["O", 0.1768, 0.9633, 0.7517], ["O", 0.5711, 0.7356, 0.5961], ["O", 0.5955, 0.3962, 0.3638], ["O", 0.2118, 0.7098, 0.3712], ["O", 0.7637, 0.5478, 0.5767], ["O", 0.2548, 0.4602, 0.5676], ["Sr", 0.2635, 0.881, 0.1592], ["Sr", 0.7226, 0.1082, 0.7637], ["O", 0.7696, 0.1975, 0.4548], ["Sr", 0.9584, 0.2358, 0.3754], ["Sr", 0.4249, 0.6119, 0.6824], ["Sr", 0.8452, 0.7278, 0.553], ["Sr", 0.8651, 0.8128, 0.1975], ["O", 0.6902, 0.7883, 0.0676], ["Sr", 0.2893, 0.1029, 0.3902], ["O", 0.0904, 0.7361, 0.8346], ["O", 0.6831, 0.957, 0.894]]}, "structure_after_r2scan": {"lattice_angstrom": [[12.15, 0.509, 0.062], [0.509, 12.217, -0.342], [0.062, -0.342, 12.388]], "sites_fractional": [["Sr", 0.1158, 0.587, 0.4725], ["O", 0.909, 0.0091, 0.7205], ["O", 0.7758, 0.7487, 0.7767], ["Lu", 0.3396, 0.7667, 0.4839], ["Sr", 0.2896, 0.047, 0.6562], ["O", 0.6594, 0.9615, 0.5839], ["Sr", 0.4899, 0.872, 0.9571], ["O", 0.8807, 0.2792, 0.6389], ["Sr", 0.3364, 0.6014, 0.2388], ["O", 0.8865, 0.6928, 0.0338], ["Sr", 0.2624, 0.8311, 0.8305], ["Sr", 0.0917, 0.0796, 0.1547], ["Sr", 0.74, 0.238, 0.2749], ["O", 0.3109, 0.9339, 0.4743], ["Sr", 0.7327, 0.5511, 0.0469], ["Sr", 0.7011, 0.0826, 0.038], ["O", 0.7089, 0.7628, 0.3213], ["Sr", 0.9094, 0.2861, 0.0618], ["Lu", 0.7655, 0.8125, 0.9442], ["O", 0.5333, 0.4513, 0.6226], ["O", 0.4647, 0.7126, 0.8221], ["Sr", 0.6222, 0.606, 0.4235], ["O", 0.2482, 0.7511, 0.6371], ["O", 0.1909, 0.9379, 0.0126], ["Sr", 0.9322, 0.6174, 0.8455], ["O", 0.9995, 0.6466, 0.6341], ["O", 0.2817, 0.0868, 0.2225], ["Lu", 0.554, 0.3923, 0.1974], ["Sr", 0.4244, 0.5908, 0.9634], ["Sr", 0.181, 0.3602, 0.8972], ["Sr", 0.1707, 0.5898, 0.7358], ["Sr", 0.656, 0.5985, 0.7443], ["O", 0.0622, 0.8905, 0.2171], ["O", 0.3908, 0.414, 0.2633], ["Sr", 0.9302, 0.465, 0.6294], ["O", 0.4959, 0.0654, 0.3671], ["O", 0.7728, 0.4962, 0.8585], ["Sr", 0.2511, 0.0887, 0.915], ["Sr", 0.109, 0.892, 0.4002], ["Sr", 0.0968, 0.7694, 0.0432], ["O", 0.4827, 0.9312, 0.144], ["O", 0.9364, 0.2011, 0.2307], ["O", 0.4519, 0.7228, 0.3406], ["Sr", 0.5495, 0.8571, 0.7114], ["O", 0.7343, 0.3753, 0.1299], ["O", 0.3977, 0.9688, 0.8023], ["O", 0.0809, 0.1924, 0.9814], ["O", 0.9527, 0.8599, 0.4951], ["Sr", 0.9786, 0.0151, 0.9122], ["Sr", 0.1923, 0.3297, 0.6007], ["Sr", 0.568, 0.7442, 0.1866], ["O", 0.2966, 0.7043, 0.0757], ["O", 0.8449, 0.9356, 0.0466], ["O", 0.5697, 0.2036, 0.1598], ["O", 0.6223, 0.2237, 0.7103], ["O", 0.0588, 0.4459, 0.7823], ["Sr", 0.5629, 0.8819, 0.4201], ["Sr", 0.4211, 0.3983, 0.4516], ["Sr", 0.8438, 0.026, 0.5361], ["Sr", 0.77, 0.3073, 0.8052], ["Sr", 0.5758, 0.141, 0.5272], ["O", 0.3805, 0.2343, 0.5484], ["O", 0.5339, 0.5491, 0.1273], ["O", 0.0484, 0.4065, 0.4821], ["O", 0.2465, 0.2256, 0.7671], ["Sr", 0.031, 0.1602, 0.7117], ["O", 0.1173, 0.1398, 0.5269], ["O", 0.3273, 0.4778, 0.8339], ["O", 0.8224, 0.1651, 0.9244], ["Sr", 0.4386, 0.3189, 0.7279], ["Sr", 0.0473, 0.8443, 0.678], ["Lu", 0.4574, 0.091, 0.2109], ["Sr", 0.7007, 0.3619, 0.5476], ["O", 0.1462, 0.9953, 0.7736], ["O", 0.5078, 0.7344, 0.5613], ["O", 0.6147, 0.4035, 0.3622], ["O", 0.2146, 0.7146, 0.3743], ["O", 0.7543, 0.5585, 0.5681], ["O", 0.2718, 0.4994, 0.5623], ["Sr", 0.2883, 0.8802, 0.1799], ["Sr", 0.7192, 0.0534, 0.7653], ["O", 0.7558, 0.1817, 0.4503], ["Sr", 0.9706, 0.2439, 0.4324], ["Sr", 0.4061, 0.6016, 0.6678], ["Sr", 0.8272, 0.7403, 0.5766], ["Sr", 0.8709, 0.8251, 0.2051], ["O", 0.637, 0.7332, 0.0051], ["Sr", 0.2922, 0.1169, 0.4148], ["O", 0.0859, 0.7434, 0.8522], ["O", 0.6494, 0.95, 0.902]]}, "run_times": ["r²SCAN and HSE06 on the channel's crystal in our DFT code (8 atoms): 8 s on 16 vCPUs (Intel Xeon).", "melt, quench and vibrations of the glass with PET-MAD, 6 runs (90 atoms): 527 to 1,215 s each on 4 vCPUs (Intel Xeon).", "r²SCAN relaxation of the glass in our DFT code, 6 runs (90 atoms): 305 to 1,094 s each on 16 vCPUs (Intel Xeon).", "levels of the glass in our DFT code, once with HSE06 and twice with dielectric-dependent PBE0, 6 runs (90 atoms): 444 to 927 s each on 16 vCPUs (Intel Xeon).", "melt and quench of the insulator on the channel with PET-MAD, 10 runs (270 atoms): 503 to 1,944 s each on 16 vCPUs (AMD EPYC, Intel Xeon).", "r²SCAN relaxation of the stack in our DFT code, 10 runs (366 atoms): 303 to 903 s each on 16 vCPUs (Intel Xeon)."]}